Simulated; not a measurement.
{"formula": "HgCd3Te4", "space_group": "P-43m", "property": "refractive index and optical absorption", "method": {"name": "r²SCAN with spin–orbit coupling, by independent particles, with the shift that would give HSE06's gap without the coupling, and without excitons, local fields or phonons", "program": "dft", "known_error": "In our tests it missed 15 measured gaps of compounds of Tl, Pb or Bi by 0.4 eV on average, mostly too low, and eight refractive indices were 4% too high."}, "notes": ["Each transition is smeared by 0.1 eV, which limits how well an onset is placed.", "The onsets share the error of HSE06's gap. In our tests on 150 semiconductors to which it gave 1 to 4 eV, HSE06 missed the measured gap by 0.3 eV on average, and was up to about 1 eV too narrow in ionic ones.", "The remaining notes are on the crystal's structure and ground state.", "The ground state's two gaps alone don't show whether spin–orbit coupling has inverted the bands.", "Without spin–orbit coupling, a narrow gap in r²SCAN+rVV10 of a compound of Sb, Te, Hg or Tl can be too wide as well as too narrow.", "With spin–orbit coupling a gap in r²SCAN+rVV10 is usually too narrow, unless the bands are inverted, so it needn't be nearer the real one than the gap without."], "caution": "Some of these results are doubtful; see the notes after them.", "structure": {"cell": {"a": 6.519}, "sites": [["Hg", "1a", 0, 0, 0], ["Cd", "3c", 0, 0.5, 0.5], ["Te", "4e", 0.2506, 0.2506, 0.2506]], "relaxed_in": "r²SCAN+rVV10", "starting_structure": "an ordered model of a disordered alloy, made by putting other elements into a structure from the Materials Project or the Crystallography Open Database and relaxing it with the learned potential PET-OMat"}, "values": {"refractive_index_at_long_wavelengths": 2.89, "electronic_permittivity": 8.35, "refractive_index_at_589_nm": 3.3, "abbe_number": null, "onset_of_direct_absorption_at_1_per_μm_eV": 0.94, "onset_above_band_gap_eV": 0.08, "onset_of_direct_absorption_at_10_per_μm_eV": 2.16, "direct_absorption_at_589_nm_per_μm": 8.3, "efficiency_of_an_ideal_solar_cell_0.5_μm_thick_by_direct_absorption_percent": 26.1}, "ground_state": {"method": "r²SCAN+rVV10", "program": "dft", "energy_above_hull_meV_per_atom": 4, "magnetic_order": "none"}, "notes_on_the_results": {"notes": ["Every transition is moved up by 0.38 eV, which without the coupling would make the least direct gap 1.12 eV, as in HSE06. The coupling narrows r²SCAN's least direct gap by 0.26 eV, to 0.49 eV, which the shift makes 0.86 eV. It narrows r²SCAN's band gap by 0.26 eV, and the same change turns the 1.12 eV in HSE06 into 0.86 eV.", "Up to 8 eV, the mean ε₂, smoothed, has peaks of 13 at 5.2 eV and 8.1 at 6.4 eV.", "Light of 589 nm lies above the direct gap, so the index there is the real part of a complex one, which we haven't tested and which can change fast with the wavelength. The index rises by 0.2803 from 656 to 486 nm, for an Abbe number of 8.2, which doesn't count, since the crystal absorbs at or near those wavelengths.", "Sunlight (AM1.5G) offers 52.1 mA/cm² above the band gap of 0.86 eV, of which a film 500 nm thick on a mirror, with no reflection at its front, absorbs 49.2. With only the radiative loss of a perfect absorber with that gap, a film's efficiency would be 26.1%.", "Without the coupling, by the same functional and shift, absorption would reach 1 per μm at 1.16 eV, which is 0.04 eV above its band gap of 1.12 eV; at 589 nm the absorption would be 7.1 per μm and the index 3.14; a film's efficiency would be 31.4%."]}, "run_times": {"this_property": ["r²SCAN single point, 2 runs (8 atoms): 6 s (32 k-points) and 10 s (128 k-points) on 4 vCPUs (AMD EPYC).", "r²SCAN single point with band energies, 2 runs (8 atoms, 5×5×5 k-mesh): 9 s (bands at 2 k-points) and 16 s (bands at 36 k-points) on 4 vCPUs (AMD EPYC).", "HSE06 single point (8 atoms, 54 k-points): 13 s on 16 vCPUs (AMD EPYC).", "r²SCAN+SOC single point with band energies (8 atoms, 54 k-points, with a search for the band edges over many further k-points): 11 s on 16 vCPUs (AMD EPYC).", "r²SCAN+SOC single point with independent-particle optics (8 atoms, 5×5×5 k-mesh, 25×25×25 k-mesh for the optics, 96 empty bands): 18 min on 32 vCPUs (AMD EPYC).", "r²SCAN single point with independent-particle optics (8 atoms, 5×5×5 k-mesh, 25×25×25 k-mesh for the optics, 48 empty bands): 3.6 min on 16 vCPUs (AMD EPYC).", "r²SCAN single point with independent-particle optics (8 atoms, 128 k-points, 48 empty bands): 4.3 min on 4 vCPUs (Intel Xeon).", "Together these used 11 vCPU-hours."]}}